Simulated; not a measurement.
{"formula": "TlYIn2Cl6", "space_group": "P2_1/c", "property": "electric field gradients and quadrupole couplings", "method": {"name": "r²SCAN+rVV10", "program": "dft", "known_error": "In our tests on 74 crystals, 83 quadrupole couplings of various elements lay typically 10% from the measured ones, and within 25% four times in five, though small ones can be far off."}, "notes": ["The gradients are for atoms at rest. Vzz is the tensor's principal value of largest size. A coupling is the size of eQVzz/h, for the isotope's tabulated quadrupole moment Q (Stone, IAEA, INDC(NDS)-0833, 2021). A site's number counts its element's sites in the structure's order.", "Spin–orbit coupling is left out, which can move the gradients at and beside Tl and In. In our tests it moved some heavy elements' by next to nothing, and Bi's in Bi₂Se₃ by over half.", "We haven't compared a gradient at Tl with measurement, so the known error doesn't cover it.", "The remaining notes are on the crystal's structure and ground state.", "The gap of a halide in r²SCAN+rVV10 is typically 25 to 35% too narrow, by our tests.", "With spin–orbit coupling a gap in r²SCAN+rVV10 is usually too narrow, so it needn't be nearer the real one than the gap without."], "caution": "Some of these results are doubtful; see the notes after them.", "values": {"sites": {"Tl": {"Vzz_1e21_V_per_m2": -5.73, "asymmetry": 0.92}, "Y": {"Vzz_1e21_V_per_m2": -1.51, "asymmetry": 0.59}, "In": {"Vzz_1e21_V_per_m2": -1.57, "asymmetry": 0.61, "isotope": "115In", "quadrupole_coupling_size_MHz": 29.3, "highest_NQR_line_MHz": 4.73}, "Cl1": {"Vzz_1e21_V_per_m2": -2.4, "asymmetry": 0.67, "Vzz_axis": "at 81° to its shortest bond (to Y)", "isotope": "35Cl", "quadrupole_coupling_size_MHz": 4.73, "highest_NQR_line_MHz": 2.54}, "Cl2": {"Vzz_1e21_V_per_m2": 3.81, "asymmetry": 0.58, "Vzz_axis": "towards a neighbouring Y", "isotope": "35Cl", "quadrupole_coupling_size_MHz": 7.52, "highest_NQR_line_MHz": 3.96}, "Cl3": {"Vzz_1e21_V_per_m2": -3.33, "asymmetry": 0.31, "Vzz_axis": "at 80° to its shortest bond (to Y)", "isotope": "35Cl", "quadrupole_coupling_size_MHz": 6.58, "highest_NQR_line_MHz": 3.34}}}, "structure": {"cell": {"a": 6.963, "b": 8.447, "c": 11.717, "beta": 119.05}, "sites": [["Tl", "2a", 0, 0, 0], ["Y", "2d", 0.5, 0, 0.5], ["In", "4e", 0.1961, 0.0798, 0.7405], ["Cl", "4e", 0.1429, 0.151, 0.4656], ["Cl", "4e", 0.2677, 0.7391, 0.4137], ["Cl", "4e", 0.4225, 0.0788, 0.2635]], "relaxed_in": "r²SCAN+rVV10", "starting_structure": "a calculated one from the Alexandria database"}, "ground_state": {"method": "r²SCAN+rVV10", "program": "dft", "energy_above_hull_meV_per_atom": 37, "magnetic_order": "none"}, "notes_on_the_results": {"notes": ["By Löwdin's projections, Cl1's p orbital along the axis of Vzz holds 1.84 electrons, and the two across it 1.80 each on average; Cl2's p orbital along the axis of Vzz holds 1.77 electrons, and the two across it 1.85 each on average; Cl3's p orbital along the axis of Vzz holds 1.86 electrons, and the two across it 1.79 each on average. These counts move charge from anions to cations, so they compare only between sites with like neighbours, and to about 0.03 electron. In our tests an imbalance of under 0.2 electron followed the gradient poorly.", "Where the asymmetry is near 1, Vzz's sign and axis say little."]}, "run_times": {"this_property": ["r²SCAN+rVV10 single point with electric field gradients (20 atoms, 72 k-points): 23 s on 16 vCPUs (Intel Xeon).", "r²SCAN+rVV10 single point (20 atoms, 72 k-points): 29 s on 16 vCPUs (Intel Xeon).", "Together these used 14 vCPU-minutes."]}}